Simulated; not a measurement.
{"formula": "GdCrO3", "space_group": "Pnma", "property": "band gap and magnetic moments under pressure", "method": {"name": "r²SCAN+U (U = 1 eV on Cr), from cells of slightly less and more volume with the shape and atoms relaxed, at 0 K", "program": "dft", "known_error": "In our tests of r²SCAN on nine mostly stiff crystals without moments, the gap's dE/d ln V was on average 1.0 eV from the measured one and its dE/dP 7 meV per GPa, though a soft crystal's error per GPa can be many times that, and those tests say nothing of a magnet's slopes."}, "notes": ["The remaining notes are on the crystal's structure and ground state.", "In our tests on oxides, the gap in r²SCAN with a U missed measured ones by 0.5 eV on average, and was about as often too wide as too narrow.", "r²SCAN+U can choose the wrong magnetic order, or give one to a crystal that really has none."], "caution": "Some of these results are doubtful; see the notes after them.", "values": {"gap_slope_with_pressure_meV_per_GPa": 4.7, "gap_slope_with_log_volume_eV": -0.95, "least_direct_gap_slope_with_log_volume_eV": -1.18, "log_moment_slope_with_log_volume": 0.09, "hydrostatic_bulk_modulus_GPa": 203}, "structure": {"cell": {"a": 5.536, "b": 7.611, "c": 5.311}, "sites": [["Gd", "4c", 0.0607, 0.25, 0.4848], ["Cr", "4a", 0, 0, 0], ["O", "4c", 0.4705, 0.25, 0.597], ["O", "8d", 0.2019, 0.5503, 0.6986]], "relaxed_in": "r²SCAN+U (U = 1 eV on Cr)", "starting_structure": "a measured one from the Crystallography Open Database"}, "ground_state": {"method": "r²SCAN+U", "program": "dft", "energy_above_hull_meV_per_atom": 0, "band_gap_eV": 2.95, "magnetic_order": "antiferromagnetic", "kind_of_order_is_decided_in_this_method": false}, "notes_on_the_results": {"notes": ["With 2% less and more volume (steps of 0.02 in ln V), and the shape and atoms relaxed, in the same magnetic order, the pressure changes by +4.23 and −3.88 GPa, which is a bulk modulus of 203 GPa. Each 1% of volume changes a by 0.35%, b by 0.34% and c by 0.32%.", "The r²SCAN+U gap changes by +17 meV when squeezed and by −21 meV when stretched, so dE/d ln V is −0.95 eV and dE/dP is 4.7 meV per GPa.", "The least direct gap changes by +22 meV when squeezed and by −25 meV when stretched, so its dE/d ln V is −1.18 eV and its dE/dP is 5.8 meV per GPa.", "The integral of the spin density's size, which is 2.00 μB per atom, changes by −0.19% when squeezed and by +0.19% when stretched, so d ln m/d ln V is 0.09.", "A slope of under 1 eV in the volume is within the method's error, so even its sign is unsure.", "The remaining notes are on the crystal's structure and ground state.", "The magnetic order is undecided, since the lowest states are too close to rank with confidence."]}, "run_times": {"this_property": ["r²SCAN+U relaxation in a fixed cell, 6 runs (20 atoms, 200 k-points, spin-polarised): from 53 s (1 step) to 2.1 min (4 steps) on 16 vCPUs (AMD EPYC), summing to 9.1 min.", "r²SCAN+U single point with band energies, 3 runs (20 atoms, 200 k-points, bands at 75 k-points, spin-polarised): 52 to 54 s each on 16 vCPUs (AMD EPYC), summing to 2.6 min.", "Together these used 3.1 vCPU-hours."]}}